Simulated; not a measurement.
{"formula": "Ni2CrTi3(PO4)6", "space_group": "R3", "property": "magnetic ground state among collinear orders", "method": {"name": "r²SCAN+U (U = 2.4 eV on Ni, 1 eV on Cr and 1.4 eV on Ti)", "program": "dft", "known_error": "On oxides and halides with a U in our tests, it told rightly whether a magnet has a net moment or is an antiferromagnet in 158 of 184, missed measured ordered moments by 0.3 μB on average, and gave an order to 10 of 11 that really have none. Its competing phases and elements may have used any of our builds. Put on one zero, their energies agreed within 0.13 meV per atom in nine of ten, but about one magnetic run in fifty ended in another state."}, "notes": ["The moments are spins alone, and a site's is that within a sphere whose radius is about 0.4 of its atom's shortest bond.", "A label such as Ni1 counts that element's sites, in the structure's order.", "In our tests on oxides, the gap in r²SCAN with a U missed measured ones by 0.5 eV on average, and was about as often too wide as too narrow."], "caution": "Some of these results are doubtful; see the notes after them.", "values": {"magnetic_order": "ferrimagnetic", "kind_of_order_is_decided_in_this_method": false, "net_moment_μB_per_formula_unit": 2.0, "magnetisation_T": 0.054, "site_moments_μB": {"Ni1": 1.76, "Ni2": 1.77, "Cr": -2.4, "Ti1": 0.06, "Ti2": 0.65}, "list_of_orders": [{"order": "the ground state's order (spins opposed in all of the Cr–Ni2 pairs at 2.85 Å, none of the Ni1–Ti2 pairs at 4.97 Å and all of the Cr–Ni1 pairs at 4.97 Å)", "energy_meV_per_magnetic_atom": -0.8}, {"order": "spins opposed in all of the Cr–Ni2 pairs at 2.85 Å, all of the Ni1–Ti2 pairs at 4.97 Å and all of the Cr–Ni1 pairs at 4.97 Å", "energy_meV_per_magnetic_atom": -0.7}, {"order": "spins opposed in all of the Cr–Ni2 pairs at 2.85 Å, 2/3 of the Ni1–Ti2 pairs at 4.97 Å and 2/3 of the Cr–Ni1 pairs at 4.97 Å", "energy_meV_per_magnetic_atom": -0.6}, {"order": "parallel spins", "energy_meV_per_magnetic_atom": 0}]}, "structure": {"cell": {"a": 8.557, "c": 20.362}, "sites": [["Ni", "3a", 0, 0, -0.0002], ["Ni", "3a", 0, 0, 0.4987], ["Cr", "3a", 0, 0, 0.6388], ["Ti", "3a", 0, 0, 0.1448], ["Ti", "3a", 0, 0, 0.3579], ["Ti", "3a", 0, 0, 0.8545], ["P", "9b", 0.0037, 0.2946, 0.7476], ["P", "9b", 0.001, 0.7022, 0.2508], ["O", "9b", 0.0056, 0.8001, 0.3127], ["O", "9b", 0.0184, 0.1967, 0.8088], ["O", "9b", 0.0114, 0.8338, 0.9231], ["O", "9b", 0.0218, 0.1901, 0.4261], ["O", "9b", 0.1364, 0.4717, 0.3528], ["O", "9b", 0.1481, 0.677, 0.857], ["O", "9b", 0.1698, 0.4878, 0.7424], ["O", "9b", 0.1688, 0.6837, 0.2393]], "relaxed_in": "r²SCAN+U (U = 2.4 eV on Ni, 1 eV on Cr and 1.4 eV on Ti)", "starting_structure": "a calculated one from the Materials Project"}, "ground_state": {"method": "r²SCAN+U", "program": "dft", "energy_above_hull_meV_per_atom": 16}, "notes_on_the_results": {"notes": ["By their coarse meshes of k-points, the list's energies can be several meV off.", "The lowest orders that were compared lie within 1 meV per magnetic atom of each other, so in this method the crystal would order only below about 10 K, if at all, unless other pairs of spins couple more strongly.", "The lowest calculated mixture of competing phases rests on the fitted energy of Ni, with which that metal's compounds are usually off by 0.1 eV for each of its atoms, and seldom by over 0.3. Alloys and other metal-rich compounds of Ni are left out in r²SCAN+U, and one of them might lower the mixture.", "The magnetic order is undecided, since the lowest states are too close to rank with confidence. One of them has opposed spins and no net moment, and the values are for another. Spins are opposed in all of the Cr–Ni2 pairs at 2.85 Å and in none of the Ni2–Ti2 pairs at 2.87 Å.", "This is the lowest state found from 33 collinear starts. The list's distances and energies, per magnetic atom, are from rougher runs with fewer k-points, on the structure relaxed from parallel spins. With the full k-points, and relaxed only where that promised a gain, this state lies 0.8 meV per magnetic atom below parallel spins. Relaxing this order promised next to no gain, so its structure is the one to which the parallel start relaxed. The gap depends on the order: in r²SCAN+U and on the same k-points, another state, with opposed spins and no net moment, has a gap that is 0.05 eV wider. The list leaves out further states, from −0.6 up. The atoms that count as magnetic here are all of the Ni, all of the Cr and 1/3 of the Ti.", "The electrons with a U may settle in several states, and this is the lowest that a search found in this cell."]}}